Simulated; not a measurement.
{"formula": "AsIO5", "space_group": "Cc", "property": "electric field gradients and quadrupole couplings", "method": {"name": "r²SCAN", "program": "dft", "known_error": "In our tests on 74 crystals, 83 quadrupole couplings of various elements lay typically 10% from the measured ones, and within 25% four times in five, though small ones can be far off."}, "notes": ["The gradients are for atoms at rest. Vzz is the tensor's principal value of largest size. A coupling is the size of eQVzz/h, for the isotope's tabulated quadrupole moment Q (Stone, IAEA, INDC(NDS)-0833, 2021). A site's number counts its element's sites in the structure's order.", "Spin–orbit coupling is left out, which can move the gradients at and beside I. In our tests it moved some heavy elements' by next to nothing, and Bi's in Bi₂Se₃ by over half.", "The remaining notes are on the crystal's structure and ground state.", "The gap in r²SCAN is typically 20 to 30% too narrow, by our tests."], "values": {"sites": {"As": {"Vzz_1e21_V_per_m2": -1.91, "asymmetry": 0.24, "isotope": "75As", "quadrupole_coupling_size_MHz": 14.4, "highest_NQR_line_MHz": 7.26}, "I": {"Vzz_1e21_V_per_m2": -78.4, "asymmetry": 0.11, "Vzz_axis": "towards a neighbouring O", "isotope": "127I", "quadrupole_coupling_size_MHz": 1304, "highest_NQR_line_MHz": 390}, "O1": {"Vzz_1e21_V_per_m2": 16.0, "asymmetry": 0.09, "isotope": "17O", "quadrupole_coupling_size_MHz": 9.93, "highest_NQR_line_MHz": 2.98}, "O2": {"Vzz_1e21_V_per_m2": 15.2, "asymmetry": 0.51, "isotope": "17O", "quadrupole_coupling_size_MHz": 9.4, "highest_NQR_line_MHz": 2.7}, "O3": {"Vzz_1e21_V_per_m2": 15.4, "asymmetry": 0.36, "isotope": "17O", "quadrupole_coupling_size_MHz": 9.55, "highest_NQR_line_MHz": 2.8}, "O4": {"Vzz_1e21_V_per_m2": 15.4, "asymmetry": 0.38, "isotope": "17O", "quadrupole_coupling_size_MHz": 9.55, "highest_NQR_line_MHz": 2.79}, "O5": {"Vzz_1e21_V_per_m2": 15.1, "asymmetry": 0.49, "isotope": "17O", "quadrupole_coupling_size_MHz": 9.33, "highest_NQR_line_MHz": 2.68}}}, "structure": {"cell": {"a": 7.938, "b": 7.296, "c": 8.132, "beta": 115.31}, "sites": [["As", "4a", 0, 0.1388, 0], ["I", "4a", 0.2481, 0.2484, 0.7486], ["O", "4a", 0.0526, 0.3427, 0.5708], ["O", "4a", 0.1219, 0.2788, 0.925], ["O", "4a", 0.1533, 0.0196, 0.182], ["O", "4a", 0.3495, 0.4848, 0.3203], ["O", "4a", 0.3807, 0.2181, 0.5741]], "relaxed_in": "r²SCAN", "starting_structure": "a calculated one from the Alexandria database"}, "ground_state": {"method": "r²SCAN", "program": "dft", "energy_above_hull_meV_per_atom": 49, "magnetic_order": "none"}, "notes_on_the_results": {"notes": ["Among the atoms of I, Vzz lies along 2 different directions.", "By Löwdin's projections, I's p orbital along the axis of Vzz holds 1.00 electrons, and the two across it 0.84 each on average. These counts move charge from anions to cations, so they compare only between sites with like neighbours, and to about 0.03 electron. In our tests an imbalance of under 0.2 electron followed the gradient poorly."]}, "run_times": {"this_property": ["r²SCAN single point with electric field gradients (14 atoms, 192 k-points): 30 s on 4 vCPUs (Intel Xeon).", "r²SCAN single point (14 atoms, 192 k-points): 55 s on 4 vCPUs (Intel Xeon).", "Together these used 5.7 vCPU-minutes."]}}